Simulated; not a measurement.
{"formula": "Ti5Ge3", "space_group": "P6_3/mcm", "property": "phonon-limited electrical resistivity", "method": {"name": "Harmonic phonons and their coupling to the electrons by linear response in r²SCAN, without spin–orbit coupling, and then the Boltzmann equation, whose result our own script scales to the converged plasma energy", "program": "dft", "known_error": "In our tests it gave 0.35 to 1.6 times the measured resistivities of 37 compounds, and typically 0.85 times."}, "notes": ["The mesh of phonons stands for a supercell 15 Å wide. The electrons' smearing of 0.4 eV, with which the phonons were calculated, can hide a weak charge-density wave. For the sums over the Fermi surface, the phonons and their coupling were interpolated onto a much denser mesh.", "The resistivity that is given without an axis is the inverse of the conductivity's mean over directions, the mean free path is a mean too, and the plasma energy a root mean square.", "In our tests on 20 superconductors, λ in r²SCAN was typically 1.5 times the value inferred from experiment."], "caution": "Some of these results are doubtful; see the notes after them.", "structure": {"cell": {"a": 7.55, "c": 5.194}, "sites": [["Ti", "4d", "1/3", "2/3", 0], ["Ti", "6g", 0.251, 0, 0.25], ["Ge", "6g", 0.6109, 0, 0.25]], "relaxed_in": "r²SCAN", "starting_structure": "a measured one from the Crystallography Open Database"}, "values": {"resistivity_300K_microohm_cm": 57, "resistivity_by_axis_300K_microohm_cm": {"a": 76, "c": 38}, "resistivity_rise_300K_percent_per_K": 0.38, "resistivity_77K_microohm_cm": 6.9, "resistivity_of_8nm_wire_along_best_of_three_axes_300K_microohm_cm": 46, "current_weighted_mean_free_path_300K_nm": 4.4, "drude_lifetime_300K_fs": 15, "electronic_thermal_conductivity_by_wiedemann_franz_300K_W_per_m_K": 13, "plasma_energy_eV": 2.4, "plasma_energy_by_axis_eV": {"a": 2.1, "c": 2.9}, "root_mean_square_fermi_speed_1e6_m_per_s": 0.27, "states_of_both_spins_at_fermi_level_per_eV_per_atom": 0.49, "electron_phonon_coupling_lambda": 0.26, "transport_electron_phonon_coupling": 0.28, "phonon_energy_below_which_half_of_the_transport_coupling_lies_meV": 22, "phonon_energy_below_which_half_of_the_resistivity_at_77K_lies_meV": 17}, "measured": ["Measured: resistivity 163.9 μΩ cm (298 K)."], "ground_state": {"method": "r²SCAN", "program": "dft", "energy_above_hull_meV_per_atom": 0, "magnetic_order": "none"}, "notes_on_the_results": {"notes": ["The density of states is averaged over much less than 0.1 eV, and a mean over that range differs from it.", "In μΩ cm, the resistivity is 1207 times the transport coupling, λ_tr, over the square of the plasma energy in eV, times 0.93 for how fully 300 K excites the phonons, and times 1.04 for the rest: the current favours the states that scatter least, and the bands change within kT of the Fermi level. The rise with temperature and the value at 77 K are by Ziman's formula, which at 77 K lay 10 to 80% above the full Boltzmann equation in our tests.", "The wire is a square one along c, the best of three directions at right angles, whose walls scatter every electron diffusely. Wires in other directions may differ: in our two tests on cubic metals, they gave up to 7% more in NiAl, and about twice as much in ReO₃.", "The mean free path isn't scaled to the converged plasma energy, and its convergence with the mesh for the Fermi surface wasn't checked. With an eighth of the points on the mesh for the Fermi surface, the resistivity comes out 7% higher, and changes by up to 11% along single directions, and the wire's differs by 11%. That is usually mostly the coarser mesh's own error, and no error bar. The full mesh's density of states is within 3% of the converged one. The phonons' own mesh wasn't refined. At q = (0, 0, 0.5) and q = (0.5, 0, 0.5) in the reciprocal axes of the cell that is given, where a distortion would double the primitive cell, the phonons are merely interpolated, so an instability there could be missed."]}, "run_times": {"this_property": ["r²SCAN single point, 2 runs (16 atoms): 8 s (45 k-points) and 23 s (490 k-points) on 4 vCPUs (AMD EPYC).", "r²SCAN relaxation (16 atoms, 175 k-points, 3 steps): 6 s on 16 vCPUs (AMD EPYC).", "r²SCAN DFPT electron–phonon coupling with its ground state, Boltzmann resistivity and Eliashberg equations (16 atoms, 96 k-points, 12-point q-mesh, 2,592-point fine k- and q-mesh): 1.9 h on 60 vCPUs (AMD EPYC).", "Together these used 111 vCPU-hours."]}}